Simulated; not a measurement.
{"formula": "Rb2Sc2PaS6", "space_group": "C2/m", "property": "band gap", "method": {"name": "HSE06, without phonons or spin–orbit coupling", "program": "dft", "known_error": "We have no test on such magnets, and in our tests on four magnetic dioxides of actinides HSE06 missed the measured gap by 0.3 eV on average."}, "notes": ["The least direct gap is taken within one spin.", "HSE06 with spin–orbit coupling isn't set up here for magnets.", "Spin–orbit coupling, which is left out, splits a partly filled f shell, and may change this gap markedly.", "Coordinates of k are in the reciprocal axes of the conventional cell.", "The remaining notes are on the crystal's structure and ground state.", "Few compounds of Pa have been made, so a missing competing phase is likelier than usual.", "A partly filled 5f shell has several states in r²SCAN, and a calculation can end in one that is up to 0.1 eV per atom above the lowest, with another gap and another ranking of the magnetic orders.", "r²SCAN puts the filled 5f levels of protactinium too high and the empty ones too low, so the real gap may be much wider than r²SCAN's.", "The ground state's two gaps alone don't show whether spin–orbit coupling has inverted the bands.", "r²SCAN+rVV10 can choose the wrong magnetic order, or give one to a crystal that really has none."], "caution": "The crystal's structure or ground state is in some doubt; see the notes after the results.", "structure": {"cell": {"a": 6.672, "b": 11.631, "c": 8.059, "beta": 105.94}, "sites": [["Rb", "4g", 0, 0.1656, 0], ["Sc", "4h", 0, 0.3334, 0.5], ["Pa", "2c", 0, 0, 0.5], ["S", "4i", 0.2853, 0, 0.315], ["S", "8j", 0.2329, 0.1729, 0.6841]], "relaxed_in": "r²SCAN+rVV10", "starting_structure": "a calculated one from the Alexandria database"}, "values": {"band_gap_eV": 1.65, "gap_type": "indirect, but nearly direct", "valence_top_at": "zone-boundary point k = (0, 1, 0)", "conduction_bottom_at": "zone-boundary point k = (0.5, 0.5, −0.5)", "least_direct_gap_eV": 1.66, "least_direct_gap_at": "zone-boundary point k = (0.5, 0.5, −0.5)", "band_gap_with_spin_orbit_eV": null}, "ground_state": {"method": "r²SCAN+rVV10", "program": "dft", "energy_above_hull_meV_per_atom": 10, "band_gap_eV": 0.3, "band_gap_with_spin_orbit_eV": 0.19, "magnetic_order": "ferromagnetic", "kind_of_order_is_decided_in_this_method": false}, "notes_on_the_results": {"notes": ["Both edges belong to the majority spin.", "The remaining notes are on the crystal's structure and ground state.", "The ground state's moments on protactinium are the spins alone, without the orbital moments that spin–orbit coupling brings. The real moments on protactinium, and their order, may be quite different, or they may vanish.", "The magnetic order is undecided, since the lowest states are too close to rank with confidence."]}, "run_times": {"this_property": ["HSE06 single point with band energies, 2 runs (11 atoms, 3×3×3 k-mesh, bands at 5 k-points, spin-polarised): 2.9 to 3.1 min each on 16 vCPUs (AMD EPYC).", "PBEsol+U single point, 3 runs (11 atoms, 12 k-points, spin-polarised): 11 to 53 s each on 4 vCPUs (AMD EPYC), summing to 86 s.", "PBEsol+U search for the lowest filling of the orbitals (11 atoms, 12 k-points, spin-polarised, light settings): 19 s on 4 vCPUs (AMD EPYC).", "Together these used 1.7 vCPU-hours."]}}